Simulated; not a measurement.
{"formula": "BiZn2VO6", "space_group": "P-1", "property": "relaxed structure and formation energy", "method": {"name": "r²SCAN", "program": "dft", "known_error": "On oxides and halides in our tests, it missed measured formation enthalpies by 0.07 eV per atom and volumes by 1% on average. Its competing phases and elements may have used one too. Put on one zero, their energies agreed within 0.13 meV per atom in nine of ten, but about one magnetic run in fifty ended in another state."}, "notes": ["A learned potential took the relaxation's first steps, and DFT finished it. No distortion of lower symmetry was looked for, except any that an order of spins or orbitals brings, so the crystal may be unstable against one.", "The values with spin–orbit coupling rest on a further run, with no atom moved. All the others leave it out. In our tests on four compounds of Pb, formation energies lay 0.12 eV per atom below measured enthalpies on average without the coupling, and 0.03 below with it.", "The hull is built from a list of measured and predicted phases of these elements, in the same method. Most of those were relaxed by a learned potential and then loosely by DFT, which in a few left the potential's cell as it was.", "In our tests the cohesive energies of 22 transition metals missed by 0.4 eV per atom on average, and a compound carries its elements' errors in proportion.", "Without spin–orbit coupling, which lowers free atoms of Tl, Pb, Bi and Po, the cohesive energy is too high.", "A label such as Zn1 counts that element's sites, in the structure's order.", "Our list of phases has no other structure of this formula, so none was compared."], "values": {"formation_energy_eV_per_atom": -1.921, "energy_above_hull_meV_per_atom": 3, "cohesive_energy_eV_per_atom": 4.62, "band_gap_eV": 3.02, "gap_is_direct": true, "least_direct_gap_eV": 3.02, "density_g_per_cm3": 6.22, "volume_Å3_per_atom": 12.99, "magnetic_order": "none", "formation_energy_with_spin_orbit_eV_per_atom": -1.876, "band_gap_with_spin_orbit_eV": 2.99, "least_direct_gap_with_spin_orbit_eV": 3.0, "dimensions_of_bonding": 3, "is_polar": false, "nearest_neighbours_Å": {"V–O": 1.68, "Zn–O": 1.92, "Bi–O": 2.11}, "neighbours": {"Bi": "7 O (3 at 2.11 to 2.21 and 4 at 2.68 to 2.82 Å) [BiO₃ trigonal pyramid; 1 more O at 3.13 Å]", "Zn1": "6 O at 1.96 to 2.42 Å [ZnO₆ octahedron, uneven bonds, angles 78 to 103°]", "Zn2": "4 O (2 at 1.92, 1 at 1.96 and 1 at 2.03 Å) [ZnO₄, with angles of 94 to 128°]", "V": "4 O (1 at 1.68, 2 at 1.71 and 1 at 1.76 Å) [VO₄ tetrahedron, angles 106 to 112°]", "O1": "1 V at 1.71 Å, 1 Zn at 2.03 Å (V–O–Zn 129°) and 2 Bi at 2.68 and 2.82 Å", "O2": "2 Zn at 1.92 and 1.96 Å and 1 Bi at 2.11 Å", "O3": "1 V at 1.76 Å, 1 Bi at 2.21 Å and 2 Zn at 2.36 and 2.42 Å", "O4 and O6": "1 V at 1.68 to 1.71 Å, 1 Zn at 1.96 to 2.12 Å (V–O–Zn 135 to 138°) and 1 Bi at 2.72 to 2.74 Å", "O5": "3 Zn (1 at 1.92, 1 at 2.04 and 1 at 2.09 Å) and 1 Bi at 2.20 Å"}, "shortest_distances_of_other_pairs_Å": {"Zn–Zn": 3.0, "Bi–Zn": 3.31, "Zn–V": 3.37, "Bi–V": 3.46, "V–V": 3.79}, "lowest_mixture_of_other_formulas": [{"formula": "BiVO4", "space_group": "I4_1/a", "share_of_atoms": 0.6, "formation_energy_eV_per_atom": -2.116, "structure_is_from": "the Materials Project"}, {"formula": "ZnO", "space_group": "P6_3mc", "share_of_atoms": 0.4, "formation_energy_eV_per_atom": -1.636, "structure_is_from": "the Materials Project"}], "energy_above_that_mixture_meV_per_atom": 3}, "measured": ["Measured: band gap 2.4 eV (powder, diffuse reflectance)."], "structure": {"cell": {"a": 5.725, "b": 6.863, "c": 6.897, "alpha": 80.32, "beta": 79.11, "gamma": 80.56}, "sites": [["Bi", "2i", 0.2157, 0.2963, 0.2147], ["Zn", "2i", 0.2762, 0.9082, 0.5885], ["Zn", "2i", 0.2792, 0.3876, 0.6719], ["V", "2i", 0.2284, 0.8052, 0.1148], ["O", "2i", 0.009, 0.3131, 0.8941], ["O", "2i", 0.135, 0.6605, 0.6209], ["O", "2i", 0.1393, 0.9848, 0.279], ["O", "2i", 0.3373, 0.9058, 0.8823], ["O", "2i", 0.3581, 0.1904, 0.494], ["O", "2i", 0.4448, 0.6222, 0.1944]], "relaxed_in": "r²SCAN", "before_relaxation": {"source": "a calculated one from the Materials Project", "space_group": "P-1", "cell": {"a": 5.799, "b": 6.937, "c": 7.032, "alpha": 80.78, "beta": 79.05, "gamma": 80.81}, "sites": [["Bi", "2i", 0.2178, 0.2977, 0.2153], ["Zn", "2i", 0.2736, 0.9093, 0.5919], ["Zn", "2i", 0.2814, 0.3881, 0.6733], ["V", "2i", 0.2263, 0.804, 0.1143], ["O", "2i", 0.0117, 0.3168, 0.8972], ["O", "2i", 0.1346, 0.6597, 0.6203], ["O", "2i", 0.1377, 0.9855, 0.2785], ["O", "2i", 0.3375, 0.9062, 0.8828], ["O", "2i", 0.3591, 0.1911, 0.4934], ["O", "2i", 0.4451, 0.6183, 0.1906]]}}, "notes_on_the_results": {"notes": ["Through its 7 O, Bi shares edges with 1 Bi, 4 Zn and 1 V, and corners with 3 Zn and 3 V. Through its 6 O, Zn1 shares edges with 3 Bi and 2 Zn, and corners with 3 Zn (Zn–O–Zn 116 to 130°) and 3 V. Through its 4 O, Zn2 shares an edge with 1 Bi, and corners with 3 Bi, 3 Zn (Zn–O–Zn 116 to 130°) and 2 V. Through its 4 O, V shares an edge with 1 Bi, and corners with 3 Bi and 5 Zn.", "The formation energy is relative to rhombohedral Bi, hcp Zn, bcc V and O₂ molecules.", "The relaxed crystal is itself among the listed phases, one from the Materials Project, and the Materials Project or the COD lists a sample in its space group.", "No moments survive from a start with parallel spins.", "The band gap is direct, at the zone-boundary point k = (0, 0.5, 0.5). The valence bands are as high at a point near k = (−0.12, 0.35, 0.45), to within 0.01 eV. Here k is in the reciprocal axes of the conventional cell.", "Without spin–orbit coupling, a wide gap in r²SCAN of an oxide of Bi is typically within about 10% of the measured edge of absorption."]}, "run_times": {"relaxation_and_ground_state": ["The learned potential PET-OMat, first guess at the structure, which DFT may not use (20 atoms): 13 s on 4 vCPUs (AMD EPYC).", "r²SCAN single point, 3 runs (20 atoms): from 16 s (30 k-points) to 36 s (168 k-points) on 4 vCPUs (Intel Xeon), summing to 73 s.", "r²SCAN relaxation (20 atoms, 36 k-points, 7 steps): 50 s on 4 vCPUs (Intel Xeon Platinum 8375C).", "r²SCAN single point with band energies (20 atoms, 36 k-points, bands at 151 k-points): 15 s on 16 vCPUs (AMD EPYC).", "r²SCAN single point with band energies, 2 runs (20 atoms, 36 k-points): 14 s (bands at 15 k-points) and 31 s (bands at 38 k-points) on 4 vCPUs (Intel Xeon).", "r²SCAN+SOC single point with band energies (20 atoms, 30 k-points, bands at 15 k-points): 32 s on 4 vCPUs (AMD EPYC 9R45).", "Together these used 18 vCPU-minutes."]}}